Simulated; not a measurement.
{"formula": "SrTiO3", "space_group": "P4mm", "property": "electronic permittivity and Born charges", "method": {"name": "HSE06 perturbation theory, with the ions held, on the structure from r²SCAN", "program": "dft", "known_error": "In our tests of HSE06 on 19 crystals without moments, the electronic permittivity was typically 2% from the measured one, and at worst 35% too low."}, "notes": ["The indices and the reflectance, at normal incidence, hold well below the gap and above the vibrations, and the polarisability is by Clausius and Mossotti's relation. A single permittivity is a mean over directions, and the single index and the reflectance follow from the mean electronic permittivity. The principal indices are listed lowest first, and the birefringence is their spread.", "Tensors have x along a and y in the plane of a and b, and a Born tensor is that of the atom at its site's listed position, with a row for each direction of the field. An element's sites are numbered in the structure's order.", "The structure's stability wasn't tested in HSE06.", "The remaining notes are on the crystal's structure and ground state.", "The gap in r²SCAN is typically 20 to 30% too narrow, by our tests."], "structure": {"cell": {"a": 3.904, "c": 3.922}, "sites": [["Sr", "1a", 0, 0, 0], ["Ti", "1b", 0.5, 0.5, 0.4965], ["O", "1b", 0.5, 0.5, 0.0161], ["O", "2c", 0.5, 0, 0.516]], "relaxed_in": "r²SCAN", "starting_structure": "a calculated one from the Open Quantum Materials Database"}, "values": {"electronic_permittivity": 5.0, "refractive_index": 2.24, "principal_refractive_indices": [2.22, 2.244, 2.244], "birefringence": 0.024, "reflectance_below_the_gap": 0.146, "electronic_polarisability_Å3_per_formula_unit": 8.15, "electronic_permittivity_tensor": [[5.04, 0, 0], [0, 5.04, 0], [0, 0, 4.93]], "born_charges_e": [{"site": "Sr", "mean": 2.53, "tensor": [[2.52, 0, 0], [0, 2.52, 0], [0, 0, 2.54]]}, {"site": "Ti", "mean": 6.72, "tensor": [[6.82, 0, 0], [0, 6.82, 0], [0, 0, 6.54]]}, {"site": "O1", "mean": -3.03, "tensor": [[-1.92, 0, 0], [0, -1.92, 0], [0, 0, -5.27]]}, {"site": "O2", "mean": -3.11, "tensor": [[-1.95, 0, 0], [0, -5.48, 0], [0, 0, -1.91]]}]}, "measured": ["The measured electronic permittivity is 5.1, for light of 0.9 eV, at 300 K, by ellipsometry, on a single crystal, for the crystal whose published structure has space group Pm-3m (Rössle et al., arXiv:1309.1245, 2013).", "The measured refractive index is 2.264, for light of 2,000 nm, by minimum deviation in a prism, on a single crystal, for the crystal whose published structure has space group Pm-3m (Bond, Journal of Applied Physics, 1965).", "An index that is measured with visible or near-infrared light lies above its long-wavelength limit, and the more so the nearer the light is to the gap.", "Measured on SrTiO3 (Pm-3m): electronic permittivity 6.2 (square of refractive index).", "Measured on SrTiO3 (Pm-3m): electronic permittivity 6.1 (from refractive index squared).", "Measured on SrTiO3 (cubic perovskite, Pm-3m): refractive index 2.38 (single crystal, n0).", "Measured on SrTiO3 (phase not stated): refractive index 2.38 (4.2 to 300 K).", "Measured on SrTiO3 (phase not stated): size of the birefringence 0.0024 (single crystal, fully 18O-substituted, approximate low-temperature maximum, under 1.40 kV/cm along [110], rotating analyzer).", "Measured on SrTiO3 (phase not stated): size of the birefringence 0.001 (single crystal, 99% 18O-substituted, ferroelectric, approximate low-temperature maximum, zero field, rotating analyzer)."], "ground_state": {"method": "r²SCAN", "program": "dft", "energy_above_hull_meV_per_atom": 0, "magnetic_order": "none"}, "run_times": {"this_property": ["HSE06 single point (5 atoms, 5×5×5 k-mesh): 5 s on 16 vCPUs (AMD EPYC).", "HSE06 DFPT permittivity and Born charges with their ground state (5 atoms, 5×5×5 k-mesh, 6×6×6 k-mesh for the field's response in a reduced basis, 3×3×3 k-mesh for the exact exchange in that response): 2.0 min on 16 vCPUs (AMD EPYC).", "Together these used 33 vCPU-minutes."]}}